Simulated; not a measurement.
{"formula": "ZnTi(BO3)2", "space_group": "P2_1/c", "property": "phonon spectrum", "method": {"name": "harmonic phonons by finite displacements in r²SCAN", "program": "The DFT code for the forces and phonopy 4.13 for the interpolation, with our own scripts for the force constants and sums", "known_error": "In our tests of r²SCAN on insulators without moments, the highest optical frequency at Γ, without any longitudinal shift, was typically 1.3% from the measured one (91 crystals) and the entropy at 298 K 1.2% (62), with nine in ten within about 6 and 4%, but one soft polar mode was 30% too low."}, "notes": ["The force constants are from frozen waves at 8 distinct wavevectors, on a superlattice that is at least 8 Å across.", "The LO–TO splitting is from Born charges and ε∞ found by perturbation theory with r²SCAN.", "The optical frequencies at Γ are without the shift of the longitudinal modes.", "On a superlattice under 10 Å across the displacements may be off by 5% or more, since it has few of the long waves on which they rest.", "The sums over the modes are given whether or not the crystal survives to each temperature, and leave out anharmonicity and thermal expansion.", "An instability between the calculated wavevectors could be missed, as could a weak one to a uniform strain.", "The Debye temperature is that of a Debye spectrum with the same mean frequency, and can lie far from the usual one, which rests on the sound waves.", "The dispersion's lines are in the reciprocal axes of the conventional cell, and run from Γ up to the wave that doubles the primitive cell. A point with * is interpolated, which is least sure for the lowest branches, and can make a real mode imaginary. At ζ = 0 the longitudinal modes have their shift for that direction. On a superlattice under 10 Å across, a low mode with * can be off by half or more, as one was in our test of HfVGe.", "Wavevectors q are in the reciprocal axes of the conventional cell.", "The remaining notes are on the crystal's structure and ground state.", "In a wide-gap oxide of Ti, V, Nb, Ta, Mo or W, the gap in r²SCAN is typically 0 to 15% below the measured edge of absorption, by our tests."], "values": {"has_imaginary_modes": false, "highest_frequency_cm-1": 1408, "optical_frequencies_at_gamma_cm-1": [85, 93, 141, 144, 158, 177, 194, 198, 215, 218, 233, 240, 246, 262, 266, 288, 302, 314, 325, 325, 335, 346, 364, 368, 370, 377, 381, 395, 395, 451, 456, 484, 557, 582, 594, 595, 600, 609, 616, 627, 638, 690, 693, 717, 744, 948, 952, 953, 957, 1173, 1181, 1197, 1243, 1247, 1248, 1256, 1343], "highest_longitudinal_frequency_at_gamma_cm-1": 1408, "frequencies_at_zone_boundary_cm-1": {"q = (1/2, 1/2, 1/2)": [81, 81, 122, 122, 140, 140, 193, 193, 202, 202, 204, 204, 231, 231, 244, 244, 270, 270, 297, 297, 300, 300, 334, 334, 345, 345, 355, 355, 389, 389, 426, 426, 460, 460, 488, 488, 567, 567, 584, 584, 622, 622, 659, 659, 709, 709, 718, 718, 953, 953, 954, 954, 1204, 1204, 1212, 1212, 1262, 1262, 1353, 1353], "q = (0, 0, 1/2)": [82, 82, 95, 95, 128, 128, 157, 157, 183, 183, 204, 204, 229, 229, 237, 237, 254, 254, 288, 288, 327, 327, 334, 334, 358, 358, 363, 363, 382, 382, 420, 420, 499, 499, 523, 523, 584, 584, 605, 605, 619, 619, 636, 636, 692, 692, 731, 731, 951, 951, 954, 954, 1189, 1189, 1245, 1245, 1250, 1250, 1345, 1345], "q = (0, 1/2, 0)": [84, 84, 114, 114, 135, 135, 173, 173, 196, 196, 208, 208, 225, 225, 254, 254, 274, 274, 291, 291, 304, 304, 323, 323, 333, 333, 381, 381, 388, 388, 420, 420, 483, 483, 513, 513, 580, 580, 597, 597, 617, 617, 633, 633, 713, 713, 782, 782, 951, 951, 952, 952, 1175, 1175, 1243, 1243, 1249, 1249, 1291, 1291], "q = (1/2, 0, 1/2)": [89, 89, 139, 139, 153, 153, 176, 176, 188, 188, 214, 214, 227, 227, 249, 249, 273, 273, 285, 285, 294, 294, 323, 323, 330, 330, 359, 359, 381, 381, 429, 429, 457, 457, 484, 484, 568, 568, 590, 590, 620, 620, 660, 660, 706, 706, 729, 729, 945, 945, 957, 957, 1186, 1186, 1232, 1232, 1262, 1262, 1371, 1371], "q = (1/2, 1/2, 0)": [93, 93, 130, 130, 136, 136, 168, 168, 206, 206, 210, 210, 238, 238, 265, 265, 277, 277, 292, 292, 307, 307, 316, 316, 341, 341, 360, 360, 404, 404, 415, 415, 462, 462, 474, 474, 569, 569, 581, 581, 631, 631, 656, 656, 708, 708, 721, 721, 948, 948, 956, 956, 1199, 1199, 1211, 1211, 1278, 1278, 1341, 1341], "q = (1/2, 0, 0)": [102, 110, 138, 143, 146, 161, 162, 176, 178, 181, 192, 219, 228, 232, 234, 236, 254, 257, 291, 315, 316, 318, 322, 325, 325, 348, 359, 361, 361, 391, 407, 413, 441, 466, 479, 512, 558, 575, 579, 582, 625, 630, 654, 667, 700, 709, 714, 740, 942, 946, 952, 965, 1186, 1191, 1211, 1236, 1271, 1288, 1352, 1366], "q = (0, 1/2, 1/2)": [108, 108, 124, 124, 140, 140, 144, 144, 178, 178, 229, 229, 235, 235, 251, 251, 270, 270, 293, 293, 313, 313, 324, 324, 345, 345, 353, 353, 362, 362, 410, 410, 503, 503, 505, 505, 585, 585, 594, 594, 624, 624, 628, 628, 736, 736, 741, 741, 949, 949, 956, 956, 1200, 1200, 1234, 1234, 1249, 1249, 1292, 1292]}, "dispersion_cm-1": {"(ζ, 0, 0)": {"ζ = 0": [0, 0, 0, 84, 102, 143, 144, 158, 186, 194, 198, 215, 218, 233, 240, 246, 266, 283, 302, 302, 314, 325, 335, 339, 346, 368, 369, 370, 377, 395, 395, 451, 453, 484, 496, 557, 591, 594, 595, 600, 609, 616, 627, 638, 690, 693, 744, 752, 950, 952, 953, 957, 1181, 1197, 1203, 1243, 1248, 1256, 1343, 1390], "ζ = 1/4*": [77, 82, 89, 100, 136, 146, 164, 176, 180, 187, 207, 214, 219, 229, 236, 255, 258, 275, 294, 295, 302, 323, 327, 332, 346, 355, 357, 375, 386, 391, 408, 420, 434, 470, 502, 522, 574, 584, 587, 590, 610, 633, 646, 652, 697, 697, 731, 747, 943, 947, 956, 958, 1184, 1193, 1222, 1248, 1259, 1268, 1338, 1375], "ζ = 1/2": [102, 110, 138, 143, 146, 161, 162, 176, 178, 181, 192, 219, 228, 232, 234, 236, 254, 257, 291, 315, 316, 318, 322, 325, 325, 348, 359, 361, 361, 391, 407, 413, 441, 466, 479, 512, 558, 575, 579, 582, 625, 630, 654, 667, 700, 709, 714, 740, 942, 946, 952, 965, 1186, 1191, 1211, 1236, 1271, 1288, 1352, 1366]}, "(0, ζ, 0)": {"ζ = 0": [0, 0, 0, 86, 93, 141, 145, 159, 177, 198, 200, 215, 231, 233, 246, 261, 262, 268, 288, 302, 314, 325, 325, 346, 364, 368, 368, 370, 381, 390, 395, 446, 456, 484, 484, 557, 582, 594, 595, 600, 609, 616, 627, 638, 693, 717, 744, 811, 948, 952, 953, 957, 1173, 1181, 1207, 1243, 1247, 1248, 1293, 1343], "ζ = 1/4*": [57, 63, 87, 106, 107, 140, 151, 155, 188, 196, 201, 223, 228, 242, 245, 259, 260, 274, 285, 302, 309, 314, 324, 328, 347, 350, 374, 380, 387, 391, 406, 435, 471, 484, 487, 544, 582, 585, 594, 602, 613, 616, 629, 637, 703, 716, 756, 803, 949, 951, 952, 955, 1173, 1179, 1220, 1243, 1243, 1254, 1290, 1322], "ζ = 1/2": [84, 84, 114, 114, 135, 135, 173, 173, 196, 196, 208, 208, 225, 225, 254, 254, 274, 274, 291, 291, 304, 304, 323, 323, 333, 333, 381, 381, 388, 388, 420, 420, 483, 483, 513, 513, 580, 580, 597, 597, 617, 617, 633, 633, 713, 713, 782, 782, 951, 951, 952, 952, 1175, 1175, 1243, 1243, 1249, 1249, 1291, 1291]}, "(0, 0, ζ)": {"ζ = 0": [0, 0, 0, 84, 110, 144, 150, 158, 178, 194, 198, 215, 218, 233, 240, 246, 262, 266, 302, 310, 314, 325, 331, 335, 346, 368, 370, 370, 377, 395, 395, 451, 453, 484, 521, 557, 592, 594, 595, 600, 609, 616, 627, 654, 690, 693, 717, 744, 949, 952, 953, 957, 1181, 1197, 1242, 1243, 1248, 1256, 1343, 1346], "ζ = 1/4*": [47, 55, 87, 93, 104, 142, 148, 154, 172, 197, 203, 210, 222, 232, 237, 245, 258, 262, 288, 315, 320, 323, 329, 335, 349, 356, 361, 378, 380, 383, 407, 442, 471, 496, 514, 548, 586, 589, 602, 603, 612, 623, 625, 649, 691, 693, 721, 740, 950, 952, 953, 956, 1183, 1195, 1243, 1245, 1247, 1254, 1343, 1346], "ζ = 1/2": [82, 82, 95, 95, 128, 128, 157, 157, 183, 183, 204, 204, 229, 229, 237, 237, 254, 254, 288, 288, 327, 327, 334, 334, 358, 358, 363, 363, 382, 382, 420, 420, 499, 499, 523, 523, 584, 584, 605, 605, 619, 619, 636, 636, 692, 692, 731, 731, 951, 951, 954, 954, 1189, 1189, 1245, 1245, 1250, 1250, 1345, 1345]}}, "density_of_states": {"bin_width_cm-1": 100, "percent_of_modes": [4, 13, 17, 17, 9, 8, 7, 6, 0, 7, 0, 3, 7, 3, 0]}, "mean_frequency_cm-1": 529, "mean_frequency_by_element_cm-1": {"Zn": 154, "Ti": 305, "B": 875, "O": 513}, "debye_temperature_of_the_mean_frequency_K": 1015, "widest_gap_cm-1": 207, "branch_groups": [{"branches": 44, "range_cm-1": [0, 667], "kinetic_energy_percent": {"O": 64, "Zn": 14, "Ti": 13}}, {"branches": 4, "range_cm-1": [690, 811], "kinetic_energy_percent": {"B": 57, "O": 42}}, {"branches": 4, "range_cm-1": [941, 965], "kinetic_energy_percent": {"O": 98}}, {"branches": 8, "range_cm-1": [1172, 1408], "kinetic_energy_percent": {"B": 73, "O": 27}}], "zero_point_energy_meV_per_atom": 98.4, "vibrational_free_energy_meV_per_atom": {"50 K": 98, "100 K": 97, "200 K": 91, "298 K": 80, "600 K": 13, "1000 K": -125}, "vibrational_entropy_J_per_K_mol_atoms": {"50 K": 0.6, "100 K": 2.9, "200 K": 8.8, "298 K": 14.3, "600 K": 27.3, "1000 K": 38.8}, "isochoric_heat_capacity_J_per_K_mol_atoms": {"50 K": 1.6, "100 K": 5.5, "200 K": 11.8, "298 K": 15.7, "600 K": 21.2, "1000 K": 23.3}, "isochoric_specific_heat_at_298_K_J_per_g_K": 0.679, "mean_on_site_force_constant_N_per_m": {"Zn": 117, "Ti": 339, "B": 589, "O": 331}, "rms_displacement_along_one_axis_at_298_K_Å": {"Zn": 0.089, "Ti": 0.064, "B": 0.07, "O": 0.076}, "rms_displacement_along_one_axis_at_0_K_Å": {"Zn": 0.045, "Ti": 0.039, "B": 0.052, "O": 0.054}, "rms_displacement_by_axis_at_298_K_Å": {"Zn": {"a": 0.088, "b": 0.08, "c": 0.081}, "Ti": {"a": 0.066, "b": 0.065, "c": 0.066}, "B": {"a": 0.067, "b": 0.075, "c": 0.067}, "O": {"a": 0.072, "b": 0.082, "c": 0.072}}}, "structure": {"cell": {"a": 4.433, "b": 5.65, "c": 8.614, "beta": 119.54}, "sites": [["Zn", "2a", 0, 0, 0], ["Ti", "2d", 0.5, 0, 0.5], ["B", "4e", 0.2483, 0.1294, 0.7472], ["O", "4e", 0.0642, 0.6735, 0.904], ["O", "4e", 0.2742, 0.1959, 0.9081], ["O", "4e", 0.4766, 0.5385, 0.7628]], "relaxed_in": "r²SCAN", "starting_structure": "a calculated one from the Open Quantum Materials Database"}, "ground_state": {"method": "r²SCAN", "program": "dft", "energy_above_hull_meV_per_atom": 72, "magnetic_order": "none"}, "notes_on_the_results": {"notes": ["The zone's boundary is listed only where a wave doubles the cell. The softest mode there has 91% of its kinetic energy on Zn. Zn moves furthest."]}, "run_times": {"this_property": ["r²SCAN single point (20 atoms, 96 k-points): 14 s on 4 vCPUs (Intel Xeon).", "r²SCAN single point, 144 runs: from 4 s (20 atoms, 96 k-points) to 44 s (40 atoms, 48 k-points) on 16 vCPUs, summing to 40 min.", "r²SCAN DFPT permittivity and Born charges with their ground state (20 atoms, 48 k-points, further k-points of its own for the field's response): 12 s on 16 vCPUs (Intel Xeon).", "phonopy, phonon spectrum and thermal properties from given force constants (20 atoms): 7 s on 4 vCPUs (AMD EPYC).", "phonopy, phonon density of states from given force constants (20 atoms): 3 s on 4 vCPUs (AMD EPYC).", "phonopy, phonon dispersion from given force constants (20 atoms): 1 s on 4 vCPUs (AMD EPYC).", "Together these used 11 vCPU-hours."]}}